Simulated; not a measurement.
{"formula": "MgTiIrIn", "space_group": "F-43m", "property": "relaxed structure and formation energy", "method": {"name": "r²SCAN", "program": "dft", "known_error": "On alloys and other crystals with few anions or none in our tests, it missed measured formation enthalpies by 0.05 eV per atom and volumes by 1.5% on average. Its competing phases and elements may have used any of our builds. Put on one zero, their energies agreed within 0.13 meV per atom in nine of ten, but about one magnetic run in fifty ended in another state."}, "notes": ["A learned potential took the relaxation's first steps, and DFT finished it. No distortion of lower symmetry was looked for, except any that an order of spins or orbitals brings, so the crystal may be unstable against one.", "The values with spin–orbit coupling rest on a further run, with no atom moved. All the others leave it out.", "The hull is built from a list of measured and predicted phases of these elements, in the same method. Most of those were relaxed by a learned potential and then loosely by DFT, which in a few left the potential's cell as it was.", "In our tests the cohesive energies of 22 transition metals missed by 0.4 eV per atom on average, and a compound carries its elements' errors in proportion.", "Our list of phases has no other structure of this formula, so none was compared.", "In an intermetallic compound, boride, carbide or silicide of a transition metal, the gap in r²SCAN can be too wide as well as too narrow."], "structure": {"cell": {"a": 6.423}, "sites": [["Mg", "4a", 0, 0, 0], ["Ti", "4c", 0.25, 0.25, 0.25], ["Ir", "4b", 0.5, 0.5, 0.5], ["In", "4d", 0.75, 0.75, 0.75]], "relaxed_in": "r²SCAN", "before_relaxation": {"source": "a calculated one from the Open Quantum Materials Database", "space_group": "F-43m", "cell": {"a": 6.457}, "sites": [["Mg", "4a", 0, 0, 0], ["Ti", "4c", 0.25, 0.25, 0.25], ["Ir", "4b", 0.5, 0.5, 0.5], ["In", "4d", 0.75, 0.75, 0.75]]}}, "values": {"formation_energy_eV_per_atom": -0.489, "energy_above_hull_meV_per_atom": 65, "cohesive_energy_eV_per_atom": 4.47, "band_gap_eV": 0.99, "gap_is_direct": false, "least_direct_gap_eV": 1.26, "density_g_per_cm3": 9.5, "volume_Å3_per_atom": 16.56, "magnetic_order": "none", "formation_energy_with_spin_orbit_eV_per_atom": -0.485, "band_gap_with_spin_orbit_eV": 0.92, "least_direct_gap_with_spin_orbit_eV": 1.19, "dimensions_of_bonding": 3, "is_polar": false, "nearest_neighbours_Å": {"Mg–In": 2.78, "Mg–Ti": 2.78, "Ti–Ir": 2.78}, "neighbours": {"Mg": "4 Ti at 2.78 Å, 4 In at 2.78 Å and 6 Ir at 3.21 Å", "Ti": "4 Mg at 2.78 Å, 4 Ir at 2.78 Å and 6 In at 3.21 Å", "Ir": "4 Ti at 2.78 Å, 4 In at 2.78 Å and 6 Mg at 3.21 Å", "In": "4 Mg at 2.78 Å, 4 Ir at 2.78 Å and 6 Ti at 3.21 Å"}, "lowest_mixture_of_other_formulas": [{"formula": "Ti3Ir2In3", "space_group": "P-62m", "share_of_atoms": 0.4, "formation_energy_eV_per_atom": -0.617, "structure_is_by_analogy": true}, {"formula": "Mg2In", "space_group": "P-62m", "share_of_atoms": 0.3, "formation_energy_eV_per_atom": -0.13, "structure_is_from": "the Materials Project"}, {"formula": "MgTiIr2", "space_group": "Fm-3m", "share_of_atoms": 0.2, "formation_energy_eV_per_atom": -0.861, "structure_is_from": "the Materials Project"}, {"formula": "TiIr", "space_group": "Cmmm", "share_of_atoms": 0.1, "formation_energy_eV_per_atom": -0.957, "structure_is_from": "OQMD"}], "energy_above_that_mixture_meV_per_atom": 65}, "notes_on_the_results": {"notes": ["The formation energy is relative to hcp Mg, ω-Ti (lower in r²SCAN than its usual form), fcc Ir and tetragonal In.", "No moments survive from a start with parallel spins.", "The band gap is indirect, from L to X. The least direct gap lies at L."]}, "run_times": {"relaxation_and_ground_state": ["The learned potential PET-MAD, first guess at the structure, which DFT may not use (4 atoms): 18 s on 4 vCPUs (AMD EPYC).", "r²SCAN single point, 3 runs (4 atoms): from 5 s (5×5×5 k-mesh, spin-polarised) to 5 s (6×6×6 k-mesh) on 4 vCPUs (AMD EPYC), summing to 15 s.", "r²SCAN relaxation (4 atoms, 5×5×5 k-mesh, 4 steps): 5 s on 4 vCPUs (AMD EPYC).", "r²SCAN single point with band energies, 2 runs (4 atoms, 7×7×7 k-mesh): 5 s (bands at 6 k-points) and 8 s (bands at 72 k-points) on 4 vCPUs (AMD EPYC).", "r²SCAN+SOC single point with band energies (4 atoms, 6×6×6 k-mesh, bands at 9 k-points): 10 s on 4 vCPUs (AMD EPYC).", "Together these used 4.1 vCPU-minutes."]}}